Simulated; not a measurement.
{"formula": "TlZnBr3", "space_group": "P1", "property": "Bader charges", "method": {"name": "r²SCAN+rVV10, with Bader's analysis of the density", "program": "our DFT code", "known_error": "In our tests on over 100 crystals, our DFT code's and VASP's mean charges of an element differed by 0.01 e in the median, and by about 0.3 e at most, in perchlorates, where our DFT code's match a calculation with all the electrons."}, "notes": ["A Bader charge is not an oxidation state: in a salt it's usually smaller, and in an alloy it also counts how the atoms share the space.", "Our own script averages the atoms' charges, and gives any maximum of the density on a bond between two like atoms of a non-metal or metalloid to those atoms.", "The values leave out spin–orbit coupling.", "The remaining notes are on the crystal's structure and ground state.", "Without spin–orbit coupling, the gap in r²SCAN+rVV10 of a halide of Tl or Pb is typically about 10% too narrow.", "With spin–orbit coupling a gap in r²SCAN+rVV10 is usually too narrow, so it needn't be nearer the real one than the gap without."], "caution": "The crystal's structure or ground state is in some doubt; see the notes after the results.", "structure": {"cell": {"a": 6.642, "b": 6.291, "c": 8.813, "alpha": 57.31, "beta": 87.46, "gamma": 86.52}, "sites": [["Tl", "1a", 0, 0, 0], ["Tl", "1a", 0.5133, 0.4342, 0.432], ["Zn", "1a", 0.4499, 0.5025, 0.8715], ["Zn", "1a", 0.955, 0.7361, 0.5703], ["Br", "1a", 0.3008, 0.8392, 0.5853], ["Br", "1a", 0.2565, 0.4487, 0.1191], ["Br", "1a", 0.4865, 0.1151, 0.8822], ["Br", "1a", 0.7674, 1.053, 0.3228], ["Br", "1a", 0.7956, 0.632, 0.8569], ["Br", "1a", 0.9965, 0.3688, 0.5544]], "relaxed_in": "r²SCAN+rVV10", "starting_structure": "a calculated one from the Open Quantum Materials Database"}, "values": {"mean_charges_e": {"Tl": 0.73, "Zn": 1.01, "Br": -0.58}, "mean_basin_volumes_Å3": {"Tl": 33.7, "Zn": 13.3, "Br": 35.6}}, "ground_state": {"method": "r²SCAN+rVV10", "program": "our DFT code", "energy_above_hull_meV_per_atom": 15, "magnetic_order": "none"}, "notes_on_the_results": {"notes": ["The remaining notes are on the crystal's structure and ground state.", "The crystal's relaxation moved far from the starting structure."]}, "run_times": {"this_property": ["Our DFT code, r²SCAN+rVV10 single point with Bader charges (10 atoms, 120 k-points): 32 s on 16 vCPUs (Intel Xeon)."]}}